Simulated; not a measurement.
{"formula": "BeCN2", "space_group": "I-4m2", "property": "point defect", "of": {"defect": "S on N's site"}, "method": {"name": "r²SCAN supercell at one k-point, searched from several starting structures in PBEsol, relaxed in VASP, given its energies by single points in our DFT code, corrected for its size, and set against HSE06's band edges", "program": "VASP 6.6.1 for the supercells' structures, with our DFT code for their energies, our DFT code for the band edges and the permittivity, and pydefect 0.10.1 for the correction", "known_error": "Twenty donors' levels were 0.15 eV from measured ones on average, but the seven deeper than 0.1 eV were 0.4 off and the worst 1.4; formation energies were 0.5 eV off for Schottky and Frenkel pairs, nearly all in halides, and a like calculation of neutral oxygen vacancies was 0.8 eV off. All those tests but the oxygen vacancies' had VASP's energies for the supercells, and not our DFT code's. The cells weren't relaxed again in our DFT code, which would usually change the energies only slightly. A capture's relaxation and emission peak are more sensitive to that."}, "notes": ["Charges from +1 to −3 were calculated, in a supercell of 80 atoms whose images lie 9.5 Å apart. There, at one mean-value k-point, away from Γ, VASP relaxed 14 defect structures with PBEsol, and then, with r²SCAN, the best at each charge that the defect held. A relaxation stops, often at its first step in the second functional, once it is predicted to gain under 4 meV more in the first or 8 meV in the second, and that gain is counted. One that runs out of steps may have up to 50 meV left. The size correction (after Kumagai and Oba) uses a static permittivity of 4.4 to 10.4 by axis.", "The remaining notes are on the crystal's structure and ground state.", "The gap in r²SCAN is typically 20 to 30% too narrow, by our tests."], "caution": "Some of these results are doubtful; see the notes after them.", "structure": {"cell": {"a": 2.97, "c": 8.571}, "sites": [["Be", "2a", 0, 0, 0], ["C", "2c", 0, 0.5, 0.25], ["N", "4f", 0, 0.5, 0.1076]], "relaxed_in": "r²SCAN", "starting_structure": "a calculated one from the Alexandria database"}, "values": {"host_band_gap_eV": 5.01, "stable_charges": [1, -1, -2], "transition_levels": [{"charges": "+1/-1", "above_valence_band_eV": 2.22, "below_conduction_band_eV": 2.79}, {"charges": "-1/-2", "above_valence_band_eV": 4.36, "below_conduction_band_eV": 0.64}], "formation_energy_with_fermi_level_at_valence_band_top_eV": {"+1": 1.11, "0": 3.69, "-1": 5.54, "-2": 9.91, "-3": 15.25}, "formation_energy_with_fermi_level_in_mid_gap_eV": 3.04, "growth_for_these_energies": {"chemical_potentials_from_elements_at_0_K_eV": {"S": -0.47, "N": -0.09}, "in_equilibrium_with": ["elemental C", "solid Be₃N₂ from the Materials Project", "solid BeS from the Materials Project"]}, "unpaired_electrons": {"+1": 0, "-1": 0, "-2": 1}, "capture_of_a_carrier": {"charge_before": 0, "captures": "hole", "zero_phonon_line_eV": 2.58, "relaxation_energy_eV": null, "mean_phonon_energy_meV": null, "huang_rhys_factor": null, "classical_barrier_to_nonradiative_capture_eV": null, "emission_peak_if_radiative_eV": null, "emission_width_at_300_K_eV": null}}, "ground_state": {"method": "r²SCAN", "program": "our DFT code", "energy_above_hull_meV_per_atom": 57, "magnetic_order": "none"}, "notes_on_the_results": {"notes": ["Aligned by the mean electrostatic potential, HSE06's valence-band top lies 0.53 eV below r²SCAN's, and its conduction-band bottom 0.35 eV above r²SCAN's, whose gap is 4.12 eV with the supercell's settings. Unless it is said below, a deep level stays put while those edges move, so its depth changes by that edge's shift.", "The formation energies and levels are from single points in our DFT code with r²SCAN, at the same k-point, on the structures that VASP relaxed: the perfect cell's and the defect's at charges of +1, 0, −1, −2 and −3. The elements' energies are our DFT code's too, as the chemical potentials are. The structures, the spins, the orbitals that decide which states count and the relaxation that follows a capture are VASP's. So are r²SCAN's own gap and band edges above, and the energy by which the perfect crystal traps a carrier, which therefore compares only roughly with the energies here.", "The level (+1/−1) takes more than one electron at once (negative U), and there the charge 0 lies 0.36 eV higher.", "At a charge of +1, it has 1 C at 1.56 Å, where N had 1 C at 1.22 Å. At a charge of −1, it has 1 C at 1.73 Å and 2 Be at 2.06 Å, where N had 1 C at 1.22 Å and 2 Be at 1.75 Å, and lies 0.3 Å off the site, and 2 C atoms have moved 0.7 to 0.8 Å off their sites. At a charge of −2, with one unpaired electron and 70% of the atoms' spin on two N and one C, it has 1 C at 1.74 Å and 2 Be at 2.03 Å, where N had 1 C at 1.22 Å and 2 Be at 1.75 Å, and lies 0.3 Å off the site, and 2 C atoms have moved 0.7 to 0.9 Å off their sites.", "At a charge of −3 it or the atoms near it can rearrange, but the best such structure that was found misses being stable by 0.34 eV where it comes nearest: it has 1 C at 1.83 Å and 2 Be at 2.01 Å, where N had 1 C at 1.22 Å and 2 Be at 1.75 Å, and lies 0.3 Å off the site, and 2 C atoms have moved 0.8 to 1.0 Å off their sites.", "By these energies the crystal can't form from N₂ at 1000 K and 1 bar (−1.03 eV for N), so the growth that needs the least of that gas is taken, whether or not it is the best.", "At a charge of 0 the defect can capture a hole from the valence-band top, which frees 2.58 eV. The energy that the atoms then give to phonons is uncertain, since before they move the captured carrier may lie partly in a band, so it isn't given, and nor is what follows from it. Any error in HSE06's gap passes into these energies. This capture is at the level (+1/0), 2.58 eV above the valence-band top and 2.43 eV below the conduction-band bottom. That isn't among the levels above, since the state at a charge of 0 misses being stable by 0.36 eV where it comes nearest. In that state, with one unpaired electron and 71% of the atoms' spin on one N, it has 1 C at 1.72 Å and 2 Be at 2.08 Å, where N had 1 C at 1.22 Å and 2 Be at 1.75 Å, and lies 0.3 Å off the site, and 2 C atoms have moved 0.7 to 0.8 Å off their sites.", "With the Fermi level less than 0.05 eV below the conduction-band bottom its energy is below zero, so it would form until it had pushed the Fermi level back. The supercell's shape and volume were held, and the strain around this S reaches its images, so the formation energies may be too high or too low.", "The size correction reaches 2.3 eV, so the energy at a charge of −3 is less sure. By this method, the last electron at a charge of −2 is bound hardly more deeply, if at all, than one that traps itself in the perfect crystal, which gains perhaps 0.74 eV with its self-interaction avoided. So it may belong or pass to the host, and that charge may not be stable. Only the nearest neighbours are listed, so longer bonds may be left out. HSE06 often makes so wide a gap too narrow, by a few tenths of an eV or, in the widest, by over 2 eV, so levels may lie further from one edge or both than is given, and one just inside the true gap may be missed. The edges' error also passes into the formation energies of charged states, and of those with a shallow or localised carrier.", "The remaining notes are on the crystal's structure and ground state.", "The crystal lies 57 meV per atom above another structure of this formula, one from our own calculations in space group Cmc2_1."]}, "run_times": {"this_property": ["Our DFT code, r²SCAN single point (4 atoms, 243 k-points): 4 s on 4 vCPUs (AMD EPYC).", "Our DFT code, HSE06 single point with band energies (4 atoms, 147 k-points, bands at 4 k-points): 41 s on 16 vCPUs (AMD EPYC).", "Our DFT code, r²SCAN single point with band energies (4 atoms, 512 k-points, bands at 4 k-points): 4 s on 4 vCPUs (AMD EPYC).", "Our DFT code, r²SCAN DFPT Γ-point phonons, permittivity and Born charges with their ground state (4 atoms, 243 k-points, further k-points of its own for the field's response): 11 s on 4 vCPUs (AMD EPYC).", "pydefect, finite-size charge corrections, 17 runs: 3 to 7 s each on 4 vCPUs, summing to 94 s.", "Our DFT code, r²SCAN single point, 6 runs (80 atoms, 1 k-point): from 14 s (charged cell) to 32 s (spin-polarised, charged cell) on 4 vCPUs (Intel Xeon), summing to 2.3 min.", "Its runs, timed or not, include those on the perfect crystal, and any on an element, but not those behind its hull of competing phases."]}}